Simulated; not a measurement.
{"formula": "MnCo5", "space_group": "Cmmm", "property": "magnetic moments under pressure", "method": {"name": "r²SCAN, from cells of slightly less and more volume with the shape and atoms relaxed, at 0 K", "program": "dft", "known_error": "In our tests of r²SCAN on three strongly magnetic metals, the net moment's fall with pressure was within 12% of the measured one in two of them, but three times too small in YFe₂, and in 29 crystals whose d ln m/d ln V was 1 or more, another meta-GGA found no magnetic order in half, and typically differed by a factor of two in the rest."}, "notes": ["The remaining notes are on the crystal's structure and ground state.", "r²SCAN can give a metal moments that are too large, or that the real one lacks, and can choose the wrong order."], "caution": "The crystal's structure or ground state is in some doubt; see the notes after the results.", "values": {"log_moment_slope_with_log_volume": 0.44, "hydrostatic_bulk_modulus_GPa": 187}, "structure": {"cell": {"a": 2.819, "b": 12.047, "c": 4.01}, "sites": [["Mn", "2a", 0, 0, 0], ["Co", "2c", 0.5, 0, 0.5], ["Co", "4i", 0, 0.3308, 0], ["Co", "4j", 0, 0.1662, 0.5]], "relaxed_in": "r²SCAN", "starting_structure": "a calculated one from the Alexandria database"}, "ground_state": {"method": "r²SCAN", "program": "dft", "energy_above_hull_meV_per_atom": 0, "magnetic_order": "ferromagnetic"}, "notes_on_the_results": {"notes": ["With 2% less and more volume (steps of 0.02 in ln V), and the shape and atoms relaxed, in the same magnetic order, the pressure changes by +3.94 and −3.53 GPa, which is a bulk modulus of 187 GPa. Each 1% of volume changes a by 0.37%, b by 0.31% and c by 0.32%.", "The integral of the spin density's size, which is 2.39 μB per atom, changes by −0.86% when squeezed and by +0.89% when stretched, so d ln m/d ln V is 0.44. The net moment changes by −0.094 and +0.103 μB per formula unit.", "The remaining notes are on the crystal's structure and ground state.", "The crystal's relaxation moved far from the starting structure.", "The crystal's relaxation began in space group Amm2 with 6 atoms in the primitive cell, and ended within 0.03 Å of the higher symmetry of space group Cmmm."]}, "run_times": {"this_property": ["r²SCAN relaxation in a fixed cell, 8 runs (6 atoms, 1,296 k-points, spin-polarised): from 12 s to 31 s (both of those: 2 steps) on 16 vCPUs, summing to 2.5 min."]}}